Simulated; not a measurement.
{"formula": "NbP", "space_group": "P-6m2", "property": "phonon-limited electrical resistivity", "method": {"name": "Harmonic phonons and their coupling to the electrons by linear response in r²SCAN, without spin–orbit coupling, and then the Boltzmann equation, whose result our own script scales to the converged plasma energy", "program": "dft", "known_error": "In our tests it gave 0.35 to 1.6 times the measured resistivities of 37 compounds, and typically 0.85 times."}, "notes": ["The mesh of phonons stands for a supercell 13 Å wide. The electrons' smearing of 0.4 eV, with which the phonons were calculated, can hide a weak charge-density wave. For the sums over the Fermi surface, the phonons and their coupling were interpolated onto a much denser mesh.", "The resistivity that is given without an axis is the inverse of the conductivity's mean over directions, the mean free path is a mean too, and the plasma energy a root mean square.", "In our tests on 20 superconductors, λ in r²SCAN was typically 1.5 times the value inferred from experiment."], "caution": "The crystal's structure or ground state is in some doubt; see the notes after the results.", "structure": {"cell": {"a": 3.334, "c": 3.327}, "sites": [["Nb", "1a", 0, 0, 0], ["P", "1d", "1/3", "2/3", 0.5]], "relaxed_in": "r²SCAN", "starting_structure": "a calculated one from the Open Quantum Materials Database"}, "values": {"resistivity_300K_microohm_cm": 23, "resistivity_by_axis_300K_microohm_cm": {"a": 32, "c": 14}, "resistivity_rise_300K_percent_per_K": 0.42, "resistivity_77K_microohm_cm": 1.8, "resistivity_of_8nm_wire_along_best_of_three_axes_300K_microohm_cm": 36, "current_weighted_mean_free_path_300K_nm": 20, "drude_lifetime_300K_fs": 44, "electronic_thermal_conductivity_by_wiedemann_franz_300K_W_per_m_K": 32, "plasma_energy_eV": 2.2, "plasma_energy_by_axis_eV": {"a": 1.9, "c": 2.6}, "root_mean_square_fermi_speed_1e6_m_per_s": 0.4, "states_of_both_spins_at_fermi_level_per_eV_per_atom": 0.18, "electron_phonon_coupling_lambda": 0.09, "transport_electron_phonon_coupling": 0.12, "phonon_energy_below_which_half_of_the_transport_coupling_lies_meV": 29, "phonon_energy_below_which_half_of_the_resistivity_at_77K_lies_meV": 22}, "measured": ["Measured on NbP (I41md): resistivity 73 μΩ cm (300 K).", "Measured on NbP (non-centrosymmetric tetragonal, I41md): resistivity 33 μΩ cm (single crystal, 300 K, electrical transport)."], "ground_state": {"method": "r²SCAN", "program": "dft", "energy_above_hull_meV_per_atom": 11, "magnetic_order": "none"}, "notes_on_the_results": {"notes": ["In μΩ cm, the resistivity is 1207 times the transport coupling, λ_tr, over the square of the plasma energy in eV, times 0.87 for how fully 300 K excites the phonons, and times 0.89 for the rest: the current favours the states that scatter least, and the bands change within kT of the Fermi level. The rise with temperature and the value at 77 K are by Ziman's formula, which at 77 K lay 10 to 80% above the full Boltzmann equation in our tests.", "The wire is a square one along c, the best of three directions at right angles, whose walls scatter every electron diffusely. Wires in other directions may differ: in our two tests on cubic metals, they gave up to 7% more in NiAl, and about twice as much in ReO₃.", "The mean free path isn't scaled to the converged plasma energy, and its convergence with the mesh for the Fermi surface wasn't checked. With an eighth of the points on the mesh for the Fermi surface, the resistivity comes out 2% lower, and changes by up to 3% along single directions, and the wire's differs by under 1%. The full mesh's density of states is within 3% of the converged one. The phonons' own mesh wasn't refined.", "The remaining notes are on the crystal's structure and ground state.", "The crystal lies 11 meV per atom above another structure of this formula, one from the Materials Project in space group I4_1md."]}, "run_times": {"this_property": ["r²SCAN single point (2 atoms, 7×7×7 k-mesh): 4 s on 4 vCPUs (Intel Xeon).", "r²SCAN relaxation, 2 runs (2 atoms, 3 steps): 9 s (15×15×15 k-mesh) and 16 s (20×20×20 k-mesh) on 4 vCPUs (Intel Xeon).", "r²SCAN DFPT electron–phonon coupling with its ground state, Boltzmann resistivity and Eliashberg equations (2 atoms, 12×12×12 k-mesh, 4×4×4 q-mesh, 30×30×30 fine k- and q-mesh): 2.6 min on 16 vCPUs (Intel Xeon).", "Together these used 43 vCPU-minutes."]}}